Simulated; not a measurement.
{"formula": "ZnSe", "space_group": "F-43m", "property": "a dopant's or impurity's charge states, levels and formation energy", "of": {"defect": "Sn on Se's site"}, "series": ["Guests on Se's site in ZnSe (F-43m)", "Sn on Se's site in different crystals"], "results": {"r²SCAN": {"method": {"name": "r²SCAN supercell at one k-point, searched from several starting structures in PBEsol, corrected for its size, and set against HSE06's band edges, with the energies of the states that are stable or nearly so from a larger supercell of 128 atoms", "program": "VASP 6.6.1 for the supercells and the alignment of the band edges, and our DFT code for the host's permittivities, gap in HSE06 and competing phases, with our own scripts for the search, the relaxations and the size correction", "known_error": "As it's run here, against 16 measured levels of s and p elements on a site (12 in Si or Ge), this method was 0.09 eV off on average, or 7% of the gap (34% at worst), where guessing mid-gap is 31% off. That passed our mark. It gave no value for 2 more. The tests of the method as it's run here weren't blind: the calculation, and our rules for which values count, were refined after results on those cases had been seen, though nothing was fitted to them. Localised holes have come out as much as 0.8 eV too deep, which for Zn in Ga₂O₃ was 108% of the measured depth. Formation energies were checked only for 8 interstitial 3d metals in Si, and were 0.43 eV (16%) from measured ones on average, and mostly too low.", "formation_energies": "They are VASP's, all raised by 0.01 eV, which is our DFT code's difference from it on single points at a charge of 0, each with its own elements. That is because VASP's PAW files here are lighter."}, "values": {"host_band_gap_in_HSE06_eV": 2.42, "stable_charges": [4, 2, 1, 0, -1, -2], "further_charges_may_be_stable": true, "transition_levels": [{"charges": "+4/+2", "above_valence_band_eV": 0.3, "below_conduction_band_eV": 2.12}, {"charges": "+2/+1", "above_valence_band_eV": 0.4, "below_conduction_band_eV": 2.02}, {"charges": "+1/0", "above_valence_band_eV": 0.93, "below_conduction_band_eV": 1.49}, {"charges": "0/-1", "above_valence_band_eV": null, "below_conduction_band_eV": null}, {"charges": "-1/-2", "rests_on": "the carrier's orbital in the distorted cell without it, which avoids self-interaction", "above_valence_band_eV": 2.33, "below_conduction_band_eV": 0.09, "kind": "hole localised at the defect"}], "formation_energy_with_fermi_level_at_valence_band_top_eV": {"+4": 0.48, "+3": 0.79, "+2": 1.09, "+1": 1.49, "0": 2.41, "-1": 4.09, "-2": 6.42}, "formation_energy_with_fermi_level_in_mid_gap_eV": 2.41, "growth_for_these_energies": {"favours_the_defect": "most", "chemical_potentials_from_elements_at_0_K_eV": {"Sn": 0.0, "Se": -1.7}, "in_equilibrium_with": ["elemental Sn", "elemental Zn"]}, "unpaired_electrons": {"+4": 0, "+2": null, "+1": null, "0": null, "-1": 1, "-2": 0}}, "bader_charges": {"method": "Bader's partition of r²SCAN's density in our DFT code, on VASP's structures and spins, in units of e. They are usually much smaller than formal charges.", "by_the_cell's_charge": {"+4": {"guest": 0.93, "atom_that_it_replaces": -0.84, "nearest_neighbours": [{"element": "Zn", "count": 3, "mean_charge": 0.8, "in_the_perfect_crystal": 0.84}, {"element": "Se", "count": 3, "mean_charge": -0.81, "in_the_perfect_crystal": -0.84}]}, "+2": {"guest": 0.37, "atom_that_it_replaces": -0.84, "nearest_neighbours": [{"element": "Zn", "count": 3, "mean_charge": 0.65, "in_the_perfect_crystal": 0.84}]}, "+1": {"guest": 0.13, "atom_that_it_replaces": -0.84, "nearest_neighbours": [{"element": "Zn", "count": 3, "mean_charge": 0.62, "in_the_perfect_crystal": 0.84}]}, "0": {"guest": -0.09, "atom_that_it_replaces": -0.84, "nearest_neighbours": [{"element": "Zn", "count": 4, "mean_charge": 0.61, "in_the_perfect_crystal": 0.84}]}, "−2": {"guest": -0.31, "atom_that_it_replaces": -0.84, "nearest_neighbours": [{"element": "Zn", "count": 4, "mean_charge": 0.49, "in_the_perfect_crystal": 0.84}]}}}, "second_code": {"method": "Our DFT code repeated the stable states in r²SCAN as single points on VASP's structures and spins, with its own PAW files and its own energies of the elements. It then searched each for a lower electronic state, with the spin free and the atoms held. The structures, the band edges, any change in a larger supercell and any hydrogen-like estimate are taken from the first calculation, so those aren't checked. For a localised carrier only the closed shell at its structure was repeated, since its energy is taken from that.", "levels_above_valence_band": {"(+4/+2)": {"VASP_eV": 0.3, "dft_eV": 0.33, "difference_as_percent_of_the_gap": 1.1}, "(+2/+1)": {"VASP_eV": 0.4, "dft_eV": 0.41, "difference_as_percent_of_the_gap": 0.6}, "(+1/0)": {"VASP_eV": 0.93, "dft_eV": 0.94, "difference_as_percent_of_the_gap": 0.5}, "(−1/−2)": {"VASP_eV": 2.33, "dft_eV": 2.32, "difference_as_percent_of_the_gap": -0.5}}, "formation_energy_from_the_elements_in_mid_gap": {"VASP_eV": 4.11, "dft_eV": 4.12, "difference_as_percent": 0.1}, "search_by_charge": {"+4": "It found no state more than 0.05 eV lower.", "+2": "It found no state more than 0.05 eV lower.", "+1": "It found no state more than 0.05 eV lower.", "0": "It found no state more than 0.05 eV lower.", "−2": "It found no state more than 0.05 eV lower."}}, "g0w0": {"method": "Our DFT code ran G₀W₀ from r²SCAN, without spin–orbit coupling, on the host's own cell, with a k-mesh of 4×4×4, and on the defect's closed shells, with the supercell's 54 sites and one k-point. A closed shell's quasiparticle gives the level with the atoms held, and our own code corrects that for the cell's size, taking its charge as a point. VASP's energy of the relaxation that follows is added where an electron leaves, and subtracted where one arrives. A level that takes several electrons at once is the mean of its steps. These levels weren't converged in the cell's size or checked against measurements, and a d or f level can depend strongly on the functional from which G₀W₀ starts.", "host's_gap_eV": 2.77, "levels": {"(+4/+2)": {"r²SCAN's_level_as_percent_of_HSE06's_gap": 13, "doubt": "Our DFT code warned of this quasiparticle, or it mixes several of r²SCAN's orbitals.", "G₀W₀'s_level_above_its_valence_band_eV": 0.51, "as_percent_of_its_gap": 19, "steps": [{"from_charge": 4, "to_charge": 3, "G₀W₀'s_level_with_the_atoms_held_eV": 1.14, "doubt": "Relaxed from its copy nearest the initial structure, the final state lies 0.09 eV higher in this supercell, so the relaxation energy is unsure by at least that difference.", "change_in_a_larger_supercell_eV": 0.03}, {"from_charge": 2, "to_charge": 3, "G₀W₀'s_level_with_the_atoms_held_eV": -0.29, "change_in_a_larger_supercell_eV": 0.15}]}, "(+2/+1)": {"r²SCAN's_level_as_percent_of_HSE06's_gap": 16, "G₀W₀'s_level_above_its_valence_band_eV": 0.55, "as_percent_of_its_gap": 20, "steps": [{"from_charge": 2, "to_charge": 1, "G₀W₀'s_level_with_the_atoms_held_eV": 0.88, "r²SCAN's_relaxation_energy_eV": 0.31, "change_in_a_larger_supercell_eV": -0.02}]}}}}, "HSE06": {"method": {"name": "HSE06 supercell at one k-point, with the atoms relaxed from where r²SCAN left them after a search in PBEsol, and also from where the other hybrid did, and corrected for its size, with r²SCAN's changes of energy in a larger supercell of 128 atoms", "program": "Our DFT code, after the semilocal runs in VASP 6.6.1, with our own scripts for the search, the relaxations and the size correction", "known_error": "As it's run here, against 18 measured levels of s and p elements on a site (13 in Si or Ge), this method was 0.08 eV off on average, or 9% of the gap (36% at worst), and mostly too high, where guessing mid-gap is 32% off. That passed our mark. The tests of the method as it's run here weren't blind: the calculation, and our rules for which values count, were refined after results on those cases had been seen, though nothing was fitted to them. It usually binds a localised hole less deeply than the study in r²SCAN does."}, "values": {"host_band_gap_eV": 2.42, "stable_charges": [4, 3, 1, 0, -1, -2], "further_charges_may_be_stable": true, "transition_levels": [{"charges": "+4/+3", "above_valence_band_eV": 0.41, "below_conduction_band_eV": 2.01}, {"charges": "+3/+1", "above_valence_band_eV": 0.47, "below_conduction_band_eV": 1.95}, {"charges": "+1/0", "above_valence_band_eV": 0.99, "below_conduction_band_eV": 1.43}, {"charges": "0/-1", "above_valence_band_eV": 1.76, "below_conduction_band_eV": 0.66}, {"charges": "-1/-2", "above_valence_band_eV": 2.31, "below_conduction_band_eV": 0.11}], "capture_of_a_carrier": {"charge_before": 1, "captures": "electron", "zero_phonon_line_eV": 1.43, "relaxation_energy_eV": 0.68, "mean_phonon_energy_meV": 16, "huang_rhys_factor": 43.3, "classical_barrier_to_nonradiative_capture_eV": 0.2, "emission_peak_if_radiative_eV": 0.75, "emission_width_at_300_K_eV": 0.45}}}, "DD-RSH-CAM": {"method": {"name": "DD-RSH-CAM supercell at one k-point, with the atoms relaxed from where r²SCAN left them after a search in PBEsol, and corrected for its size, with r²SCAN's changes of energy in a larger supercell of 128 atoms", "program": "Our DFT code, after the semilocal runs in VASP 6.6.1, with our own scripts for the search, the relaxations and the size correction", "known_error": "As it's run here, against 16 measured levels of s and p elements on a site (13 in Si or Ge), this method was 0.10 eV off on average, or 10% of the gap (42% at worst), and mostly too high, where guessing mid-gap is 31% off. That passed our mark. It gave no value for 2 more. The tests of the method as it's run here weren't blind: the calculation, and our rules for which values count, were refined after results on those cases had been seen, though nothing was fitted to them. Localised holes have come out over 1 eV too deep, which for Li in MgO is over 150% of the measured depth."}, "values": {"host_band_gap_eV": 3.08, "stable_charges": [4, 3, 1, 0, -1, -2], "further_charges_may_be_stable": true, "transition_levels": [{"charges": "+4/+3", "above_valence_band_eV": 0.7, "below_conduction_band_eV": 2.39}, {"charges": "+3/+1", "above_valence_band_eV": 0.81, "below_conduction_band_eV": 2.27}, {"charges": "+1/0", "above_valence_band_eV": 1.34, "below_conduction_band_eV": 1.74}, {"charges": "0/-1", "above_valence_band_eV": 2.15, "below_conduction_band_eV": 0.93}, {"charges": "-1/-2", "above_valence_band_eV": 2.73, "below_conduction_band_eV": 0.35}]}}}, "formation_energy_from_the_elements_in_mid_gap": {"about": "The guest comes from its element at 0 K, and any atom that it replaces returns to its own, so no compound limits their chemical potentials. The Fermi level is in the middle of HSE06's gap, and each method has its own lowest charge there. The elements have r²SCAN's structures and magnetic orders in each method, but for weak moments and moves worth under 0.05 eV, and any change that r²SCAN found in a larger supercell is added in each. Unless it's noted otherwise, the r²SCAN and rev-vdW-DF2 values are VASP's, shifted by our DFT code's difference from it on single points in r²SCAN. The HSE06 value comes from the same code and supercells as its levels, with no dispersion forces. The rev-vdW-DF2 value comes from single points in VASP on r²SCAN's structures and spins, at each charge within 0.5 eV of the lowest in r²SCAN. HSE06's and rev-vdW-DF2's formation energies haven't been checked against measurements.", "r²SCAN": {"program": "VASP, shifted towards our DFT code", "charge": 0, "energy_eV": 4.12}, "HSE06": {"program": "our DFT code", "charge": 0, "energy_eV": 4.37, "by_charge_with_fermi_level_at_valence_band_top_eV": {"+4": 2.03, "+3": 2.44, "+1": 3.38, "0": 4.37, "−1": 6.13, "−2": 8.44}}, "rev-vdW-DF2": {"program": "VASP, shifted towards our DFT code", "charge": 0, "energy_eV": 3.77}, "agreement": {"on_the_sign": "they agree", "spread_eV": 0.6, "spread_as_percent_of_the_mean_size": 15}}, "explaining_quantities": {"about": "These are for the first supercell, and the charges that came out stable, except those whose energy is only an estimate. Each functional relaxes from the last one's structure, and stops once it's predicted to gain under 8 meV more (16 in r²SCAN, after its first step), so distances may be a few hundredths of an Å off its own minimum, or still the last one's. One k-point can split bonds that should be equal, by as much as 6% for a soft centre in a narrow gap, and so a splitting of that size doesn't show a real distortion. A guest's move off its site may be false too. Orbitals are Kohn–Sham ones at the supercell's one k-point, which misses the band edges, and count from that functional's own valence-band top with no correction for the cell's charge, so they aren't transition levels. The nearest atoms needn't all be bonded.", "host_band_edges_on_r²SCAN's_structure_with_the_mean_potentials_aligned": {"r²SCAN": {"valence_band_top_eV": 0.0, "conduction_band_bottom_eV": 1.86}, "HSE06": {"valence_band_top_eV": -0.34, "conduction_band_bottom_eV": 2.08}}, "host_static_permittivity_in_r²SCAN_principal_values": [9.5, 9.5, 9.5], "r²SCAN": {"moments_and_shares": "within VASP's atomic spheres", "nearest_atoms_of_the_replaced_atom_Å": {"Zn": [2.45, 2.45, 2.46, 2.46]}, "by_charge": {"+4": {"nearest_atoms_Å": {"Se": [2.76, 2.77, 2.77], "Zn": [3.09, 3.09, 3.13]}, "guest_off_its_site_Å": 1.69, "largest_move_of_a_host_atom_Å": 0.74, "the_cell's_moment_μB": 0, "highest_filled_orbital": {"eV": -0.21, "percent_on_the_guest": 0}, "lowest_empty_orbital": {"eV": 1.54, "percent_on_the_guest": 40}}, "+2": {"is_settled": false, "no_atom_moved_in_this_functional": true, "nearest_atoms_Å": {"Zn": [2.56, 2.58, 3.05, 3.25]}, "guest_off_its_site_Å": 0.31, "largest_move_of_a_host_atom_Å": 0.54, "the_cell's_moment_μB": 0, "highest_filled_orbital": {"eV": 0.05, "percent_on_the_guest": 35}, "lowest_empty_orbital": {"eV": 0.75, "percent_on_the_guest": 44}}, "+1": {"is_settled": false, "no_atom_moved_in_this_functional": true, "nearest_atoms_Å": {"Zn": [2.53, 2.55, 2.7, 3.12]}, "guest_off_its_site_Å": 0.22, "largest_move_of_a_host_atom_Å": 0.45, "the_cell's_moment_μB": 1, "moment_on_the_guest_μB": 0.28, "highest_filled_orbital": {"eV": 0.44, "percent_on_the_guest": 35}, "lowest_empty_orbital": {"eV": 1.14, "percent_on_the_guest": 39}}, "0": {"is_settled": false, "no_atom_moved_in_this_functional": true, "nearest_atoms_Å": {"Zn": [2.52, 2.54, 2.65, 2.65]}, "guest_off_its_site_Å": 0.03, "largest_move_of_a_host_atom_Å": 0.18, "the_cell's_moment_μB": 2, "moment_on_the_guest_μB": 0.53, "highest_filled_orbital": {"eV": 0.65, "percent_on_the_guest": 32}, "lowest_empty_orbital": {"eV": 1.4, "percent_on_the_guest": 38}}, "-1": {"nearest_atoms_Å": {"Zn": [2.46, 2.47, 2.55, 2.56]}, "guest_off_its_site_Å": 0.05, "largest_move_of_a_host_atom_Å": 0.17, "percent_of_the_trapped_carrier_on_the_guest": 36}, "-2": {"no_atom_moved_in_this_functional": true, "nearest_atoms_Å": {"Zn": [2.44, 2.44, 2.45, 2.45]}, "guest_off_its_site_Å": 0.06, "largest_move_of_a_host_atom_Å": 0.07, "the_cell's_moment_μB": 0, "highest_filled_orbital": {"eV": 1.6, "percent_on_the_guest": 34}, "lowest_empty_orbital": {"eV": 3.04, "percent_on_the_guest": 1}}}}, "HSE06": {"moments_and_shares": "Hirshfeld's and Voronoi's, in our DFT code", "nearest_atoms_of_the_replaced_atom_Å": {"Zn": [2.45, 2.45, 2.46, 2.46]}, "by_charge": {"+4": {"nearest_atoms_Å": {"Se": [2.74, 2.75, 2.75], "Zn": [3.11, 3.12, 3.15]}, "guest_off_its_site_Å": 1.73, "largest_move_of_a_host_atom_Å": 0.74, "the_cell's_moment_μB": 0, "highest_filled_orbital": {"eV": -0.25, "percent_on_the_guest": 0}, "lowest_empty_orbital": {"eV": 2.11, "percent_on_the_guest": 30}}, "+3": {"nearest_atoms_Å": {"Se": [2.8, 2.93, 3.39], "Zn": [2.83, 2.86, 3.06]}, "guest_off_its_site_Å": 1.26, "largest_move_of_a_host_atom_Å": 0.83, "the_cell's_moment_μB": 1, "moment_on_the_guest_μB": 0.46, "highest_filled_orbital": {"eV": 0.46, "percent_on_the_guest": 39}, "lowest_empty_orbital": {"eV": 1.7, "percent_on_the_guest": 38}}, "+1": {"nearest_atoms_Å": {"Zn": [2.56, 2.58, 2.76, 3.27]}, "guest_off_its_site_Å": 0.29, "largest_move_of_a_host_atom_Å": 0.53, "the_cell's_moment_μB": 1, "moment_on_the_guest_μB": 0.44, "highest_filled_orbital": {"eV": 0.61, "percent_on_the_guest": 35}, "lowest_empty_orbital": {"eV": 1.8, "percent_on_the_guest": 37}}, "0": {"nearest_atoms_Å": {"Zn": [2.53, 2.56, 2.7, 2.7]}, "guest_off_its_site_Å": 0.06, "largest_move_of_a_host_atom_Å": 0.21, "the_cell's_moment_μB": 2, "moment_on_the_guest_μB": 0.84, "highest_filled_orbital": {"eV": 0.83, "percent_on_the_guest": 32}, "lowest_empty_orbital": {"eV": 2.05, "percent_on_the_guest": 34}}, "-1": {"nearest_atoms_Å": {"Zn": [2.47, 2.48, 2.56, 2.57]}, "guest_off_its_site_Å": 0.06, "largest_move_of_a_host_atom_Å": 0.18, "the_cell's_moment_μB": 1, "moment_on_the_guest_μB": 0.4, "highest_filled_orbital": {"eV": 1.28, "percent_on_the_guest": 31}, "lowest_empty_orbital": {"eV": 2.4, "percent_on_the_guest": 32}}, "-2": {"nearest_atoms_Å": {"Zn": [2.45, 2.45, 2.45, 2.45]}, "guest_off_its_site_Å": 0.05, "largest_move_of_a_host_atom_Å": 0.07, "the_cell's_moment_μB": 0, "highest_filled_orbital": {"eV": 1.7, "percent_on_the_guest": 29}, "lowest_empty_orbital": {"eV": 3.66, "percent_on_the_guest": 1}}}}, "DD-RSH-CAM": {"moments_and_shares": "Hirshfeld's and Voronoi's, in our DFT code", "nearest_atoms_of_the_replaced_atom_Å": {"Zn": [2.45, 2.45, 2.46, 2.46]}, "by_charge": {"+4": {"nearest_atoms_Å": {"Se": [2.74, 2.75, 2.75], "Zn": [3.12, 3.12, 3.15]}, "guest_off_its_site_Å": 1.71, "largest_move_of_a_host_atom_Å": 0.75, "the_cell's_moment_μB": 0, "highest_filled_orbital": {"eV": -0.26, "percent_on_the_guest": 0}, "lowest_empty_orbital": {"eV": 2.59, "percent_on_the_guest": 30}}, "+3": {"nearest_atoms_Å": {"Se": [2.78, 2.9, 3.4], "Zn": [2.85, 2.88, 3.07]}, "guest_off_its_site_Å": 1.28, "largest_move_of_a_host_atom_Å": 0.86, "the_cell's_moment_μB": 1, "moment_on_the_guest_μB": 0.47, "highest_filled_orbital": {"eV": 0.61, "percent_on_the_guest": 40}, "lowest_empty_orbital": {"eV": 2.2, "percent_on_the_guest": 39}}, "+1": {"nearest_atoms_Å": {"Zn": [2.76, 2.76, 2.77, 2.78]}, "guest_off_its_site_Å": 0.02, "largest_move_of_a_host_atom_Å": 0.32, "the_cell's_moment_μB": 3, "moment_on_the_guest_μB": 1.4, "highest_filled_orbital": {"eV": 0.67, "percent_on_the_guest": 36}, "lowest_empty_orbital": {"eV": 2.26, "percent_on_the_guest": 38}}, "0": {"nearest_atoms_Å": {"Zn": [2.56, 2.59, 2.71, 2.72]}, "guest_off_its_site_Å": 0.07, "largest_move_of_a_host_atom_Å": 0.22, "the_cell's_moment_μB": 2, "moment_on_the_guest_μB": 0.88, "highest_filled_orbital": {"eV": 1.09, "percent_on_the_guest": 34}, "lowest_empty_orbital": {"eV": 2.62, "percent_on_the_guest": 36}}, "-1": {"nearest_atoms_Å": {"Zn": [2.49, 2.5, 2.58, 2.58]}, "guest_off_its_site_Å": 0.07, "largest_move_of_a_host_atom_Å": 0.19, "the_cell's_moment_μB": 1, "moment_on_the_guest_μB": 0.42, "highest_filled_orbital": {"eV": 1.52, "percent_on_the_guest": 33}, "lowest_empty_orbital": {"eV": 3.0, "percent_on_the_guest": 34}}, "-2": {"nearest_atoms_Å": {"Zn": [2.46, 2.46, 2.46, 2.46]}, "guest_off_its_site_Å": 0.06, "largest_move_of_a_host_atom_Å": 0.08, "the_cell's_moment_μB": 0, "highest_filled_orbital": {"eV": 1.95, "percent_on_the_guest": 31}, "lowest_empty_orbital": {"eV": 4.32, "percent_on_the_guest": 1}}}}}, "structure": {"host": {"relaxed_in": "r²SCAN", "relaxed_by": "our DFT code", "cell": {"a": 5.667}, "sites": [["Zn", "4a", 0, 0, 0], ["Se", "4c", 0.25, 0.25, 0.25]], "starting_structure": "a measured one from the Crystallography Open Database"}, "defect_in_r²SCAN": {"supercell_vectors_Å": [[-8.5, 0.0, 8.5], [0.0, 8.5, 8.5], [-8.5, 8.5, 0.0]], "the_16_nearest_atoms_from_the_guest_by_charge_Å": {"+4": [["Se", -1.85, -0.91, -1.84], ["Se", 0.91, 1.84, -1.86], ["Se", -1.86, 1.84, 0.9], ["Zn", 2.87, 0.8, -0.81], ["Zn", -0.82, 0.81, 2.87], ["Zn", -0.83, -2.9, -0.83], ["Zn", -0.46, 3.48, -0.47], ["Zn", -0.45, 0.46, -3.48], ["Zn", -3.49, 0.45, -0.45], ["Se", 1.04, 1.85, 3.82], ["Se", 3.82, 1.85, 1.04], ["Se", -1.89, -1.05, 3.81], ["Se", 3.8, -1.05, -1.89], ["Se", 1.03, -3.84, -1.88], ["Se", -1.88, -3.84, 1.03], ["Zn", 2.71, -2.71, 2.71]], "+2, not settled": [["Zn", 1.7, -1.13, 1.55], ["Zn", -1.53, -1.11, -1.76], ["Zn", -1.6, 2.04, 1.6], ["Zn", 1.8, 1.99, -1.83], ["Se", -2.71, -2.55, -0.13], ["Se", 0.12, -2.58, 2.75], ["Se", -2.69, 0.21, 2.7], ["Se", 2.92, -2.53, -0.08], ["Se", 0.09, -2.54, -2.93], ["Se", 0.17, 3.11, 2.76], ["Se", -2.76, 3.12, -0.16], ["Se", 2.94, 0.21, -2.95], ["Se", 3.04, 0.32, 2.84], ["Se", -2.86, 0.33, -3.07], ["Se", 2.95, 3.09, -0.05], ["Se", 0.04, 3.1, -2.96]], "+1, not settled": [["Zn", 1.67, -1.27, 1.42], ["Zn", -1.41, -1.25, -1.71], ["Zn", -1.41, 1.83, 1.4], ["Zn", 1.77, 1.84, -1.8], ["Se", -2.67, 0.12, 2.66], ["Se", -2.71, -2.7, -0.15], ["Se", 0.14, -2.72, 2.72], ["Se", 2.96, -2.7, -0.11], ["Se", 0.11, -2.7, -2.98], ["Se", 0.17, 3.01, 2.76], ["Se", -2.76, 3.01, -0.17], ["Se", 3.03, 0.15, 2.79], ["Se", -2.8, 0.16, -3.04], ["Se", 2.95, 0.09, -2.95], ["Se", 2.96, 2.96, -0.06], ["Se", 0.05, 2.97, -2.98]], "0, not settled": [["Zn", 1.5, -1.34, 1.51], ["Zn", -1.53, -1.33, -1.54], ["Zn", 1.49, 1.55, -1.55], ["Zn", -1.54, 1.55, 1.51], ["Se", 2.83, -2.8, 0.01], ["Se", -2.85, -2.8, -0.03], ["Se", -0.02, -2.8, -2.85], ["Se", 0.01, -2.81, 2.84], ["Se", 2.84, 2.87, 0.0], ["Se", -2.86, 0.0, 2.85], ["Se", 0.01, 2.87, 2.84], ["Se", 2.85, 0.0, -2.86], ["Se", -2.86, 2.88, -0.03], ["Se", -0.03, 2.88, -2.87], ["Se", 2.89, 0.05, 2.9], ["Se", -2.91, 0.06, -2.92]], "-1": [["Zn", 1.42, -1.4, 1.44], ["Zn", -1.42, -1.4, -1.45], ["Zn", -1.37, 1.64, 1.39], ["Zn", 1.39, 1.63, -1.4], ["Se", -2.8, 0.09, 2.8], ["Se", 2.81, 0.09, -2.8], ["Se", -2.86, -2.82, 0.0], ["Se", 2.87, -2.82, 0.0], ["Se", -0.01, -2.83, 2.87], ["Se", 0.01, -2.83, -2.87], ["Se", 2.86, 0.03, 2.86], ["Se", -2.86, 0.02, -2.86], ["Se", -2.87, 2.94, -0.02], ["Se", 2.87, 2.94, 0.03], ["Se", -0.03, 2.94, -2.88], ["Se", 0.04, 2.95, 2.88]], "-2": [["Zn", 1.45, 1.35, -1.43], ["Zn", -1.43, 1.35, 1.45], ["Zn", -1.39, -1.47, -1.38], ["Zn", 1.39, -1.47, 1.39], ["Se", 0.02, 2.8, -2.85], ["Se", -2.86, 2.8, 0.03], ["Se", -2.84, -0.08, -2.83], ["Se", -0.01, 2.8, 2.87], ["Se", 2.87, 2.81, -0.01], ["Se", 2.84, -0.07, 2.84], ["Se", 2.88, -0.07, -2.87], ["Se", -2.88, -0.07, 2.89], ["Se", 0.01, -2.91, -2.85], ["Se", 2.86, -2.92, 0.0], ["Se", 0.0, -2.91, 2.86], ["Se", -2.86, -2.92, 0.01]]}}}, "notes": {"on all the methods": ["Charges from +4 to −2 were calculated, in a supercell of 54 atoms whose images lie 12.0 Å apart. There, at one mean-value k-point, away from Γ, VASP relaxed 92 defect structures with PBEsol, and then, with r²SCAN, the best at each charge that the defect held. A relaxation stops, often at its first step in the second functional, once it is predicted to gain under 4 meV more in the first or 8 meV in the second (16 after its first step), and that gain is counted. One that runs out of steps may have up to 50 meV left. The size correction (after Kumagai and Oba) uses a static permittivity of 9.5. Of the structures in PBEsol, 52 began from random distortions, at charges of +4, +3, +2, +1, 0, −1 and −2. Where PBEsol left other forms near the best there, the lowest few were relaxed in r²SCAN too. Last, eleven in PBEsol began from the best structure of a nearby charge. That stage found no clearly lower state that is counted. Since the first supercell's size can decide between close structures, seven more of them, at charges of +4, +3, +2 and +1, were relaxed in r²SCAN in a larger one too. No clearly lower state came of that.", "No charge more positive than +4 was calculated, though it may reach one, so a level may be missing, and the formation energy too high.", "Only the nearest neighbours are listed, so longer bonds may be left out.", "Every value leaves out spin–orbit coupling, which in r²SCAN narrows the host's gap by 0.12 eV (7%).", "The host was relaxed with its symmetry kept. On a coarser k-mesh that both codes took, VASP's gap with the supercell's PAW files differs from our DFT code's in HSE06 by −0.020 eV (−0.8%), and in DD-RSH-CAM by −0.033 eV (−1.1%).", "DD-RSH-CAM's share of exact exchange comes from the electronic permittivity in r²SCAN, and wasn't made self-consistent. Fitted to the screening in the random-phase approximation on r²SCAN's bands, its inverse range is 1.23 Å⁻¹.", "The search can still miss a lower structure. In 91 settled defects of a random sample, twelve further random starting structures at each charge that they held lowered the least energy at some Fermi level by over 0.1 eV in 11, in r²SCAN's first supercell. The median of those falls was 0.4 eV (17% of the gap), and the largest 1.9 eV. Counting unstable charges too, 27 of 424 states fell by over 0.1 eV. This record's values include no such further random structures.", "To scale any error here, 0.1 eV is 4.1% of this crystal's gap in HSE06. The tests and other runs of ours that the methods' notes cite mostly used earlier builds of the programs."], "on r²SCAN": ["Aligned by the mean electrostatic potential, HSE06's valence-band top lies 0.34 eV below r²SCAN's, and its conduction-band bottom 0.22 eV above r²SCAN's, whose gap is 1.86 eV with the supercell's settings. Unless it is said below, a deep level stays put while those edges move, so its depth changes by that edge's shift.", "With r²SCAN, VASP also relaxed the states that are stable or nearly so in a larger supercell, of 128 atoms whose images lie 16.0 Å apart, and corrected them likewise. That changed their energies by −0.01 eV at +4, +0.02 eV at +3, +0.17 eV at +2, +0.15 eV at +1, +0.07 eV at 0, +0.01 eV at −1, +0.05 eV at −1 with the hole trapped and −0.17 eV at −2. The results include those changes, while the structures and the relaxation that follows a capture are the first cell's. Any other charge takes the change of the nearest one that was repeated without a trapped carrier. Counting from the valence-band top, the first cell alone gave (+4/+2) at 0.21 eV; (+2/+1) at 0.42 eV; (+1/0) at 1.01 eV; (0/−1) unsettled at 1.70 eV. A still larger cell might move (−1/−2) by up to as much again, either way.", "The level (+4/+2) takes more than one electron at once, but there the charge +3 lies 0.00 eV higher, so near that a negative U isn't shown. The level (0/−1) isn't settled, since if the localised hole comes out too deep, it comes out too near the valence band. The crossing (0/−2) doesn't depend on that, and lies 2.00 eV above the valence-band top. At the level (−1/−2) the hole is localised on a single Sn (one with 4 Zn neighbours). Its energy is taken from the orbital that it empties, in the distorted cell with that orbital filled, since r²SCAN would spread it out, and moves with the valence-band top from r²SCAN to HSE06.", "At a charge of −2, it has 4 Zn at 2.45 Å, where Se had 4 Zn at 2.45 Å. At a charge of 0, with two unpaired electrons and 42% of the atoms' spin on one Sn, it has 4 Zn at 2.52 to 2.65 Å, where Se had 4 Zn at 2.45 Å. At a charge of +1, with one unpaired electron and 44% of the atoms' spin on one Sn, it has 3 Zn at 2.53 to 2.70 Å, where Se had 4 Zn at 2.45 Å (of which 1 Zn is now 3.12 Å away). At a charge of +2, it has 3 Zn at 2.56 to 3.05 Å, where Se had 4 Zn at 2.45 Å (of which 1 Zn is now 3.25 Å away), and lies 0.3 Å off the site. At a charge of +4, it has 3 Se at 2.77 Å and 3 Zn at 3.09 to 3.13 Å, where Se had 4 Zn at 2.45 Å (of which 1 Zn is now 4.69 Å away), and lies 1.7 Å off the site, and 4 Zn atoms have moved 0.6 to 0.7 Å away from the defect's site. At a charge of −1 the defect has the localised hole. 36% of its orbital is on one Sn, with 26% in all on two Zn and 17% in all on two Se nearby. The Sn's 4 bonds to Zn, of 2.45 Å, lengthen by between 0.01 and 0.11 Å.", "The atoms then move, by 4.0 amu^½ Å in mass-weighted distance, and give 0.50 eV to phonons, so the emission peaks at 1.00 eV. Of that relaxation, 0.09 eV is the correction for the cell's size, mostly for the ions' polarisation beyond it. The motion and its forces are only those within the cell. By the forces that set off that motion, the phonons' mean energy is 16 meV, and so the Huang–Rhys factor is 31. That makes the band 0.21 eV wide at half its height in the cold, and 0.38 eV at 300 K. The two states' parabolas cross 0.50 eV up, which is the classical barrier to capture without light. Any error in HSE06's gap passes into these energies. Stiff modes rule the phonons' mean energy, so the Huang–Rhys factor is a lower bound. In our tests of an earlier version of this method in GaN, emission peaks were 0.15 to 0.9 eV too low, or 4 to 26% of its gap.", "The spin isn't settled, since in the first supercell, with two unpaired electrons the charge of +2 lies only about 0.02 eV higher than with none; and with three unpaired electrons the charge of +1 lies only about 0.03 eV higher than with one; and with no unpaired electrons the charge of 0 lies only about 0.14 eV higher than with two.", "These numbers aren't settled, and are only for information. Counted from the valence-band top, the runs put the level (0/−1) at 1.68 eV.", "The size correction reaches 3.0 eV in the first supercell, so the energy at a charge of +4 and +3 is less sure. The level (+4/+2) lies inside r²SCAN's own valence band, and would leave the gap if it moved with that edge to HSE06's. In GaN, two holes that spread as far over their neighbours as this one still came out about 0.2 eV too deep, or 6% of its gap, in the larger supercell. The level (−1/−2) lies so near the conduction-band bottom that the charge −2 may not be stable. HSE06 often makes so wide a gap too narrow, by a few tenths of an eV or, in the widest, by over 2 eV, so levels may lie further from one edge or both than is given, and one just inside the true gap may be missed. The edges' error also passes into the formation energies of charged states, and of those with a shallow or localised carrier.", "The chemical potentials rest on energies at 0 K in r²SCAN, by our DFT code, of the elements, the host and any competing phases, each relaxed within its symmetry and searched for lower magnetic states in small cells. Those phases were picked from lists of known and predicted crystals by earlier calculations and learned potentials' estimates, so one may have been missed. Unmeasured cells that seem to be only the host with a little of the guest weren't counted."], "on HSE06": ["Our DFT code then relaxed the perfect cell and 13 of the defect's structures in HSE06, on the same lattice. The perfect cell's atoms hardly moved. The valence-band top is the perfect cell's highest level, moved by HSE06's step from its k-point to the true top, and the gap of 2.4 eV is HSE06's by our DFT code.", "At each structure's end our DFT code searched for a lower electronic state, with the net spin free. The atoms were held in that search, so it can miss a state that is lower only once they have moved. For the states that count it found none more than 0.03 eV lower.", "At a charge of +2 the defect was also relaxed from the structure and spin that it has in DD-RSH-CAM, which gave no clearly lower state that it holds tightly. At a charge of +1 the defect was also relaxed from the structure and spin that it has in DD-RSH-CAM, which gave no clearly lower state that it holds tightly.", "With r²SCAN, VASP also relaxed the states that are stable or nearly so in a larger supercell, of 128 atoms whose images lie 16.0 Å apart, and corrected them likewise. That changed their energies by −0.01 eV at +4, +0.02 eV at +3, +0.17 eV at +2, +0.15 eV at +1, +0.07 eV at 0, +0.05 eV at −1 and −0.17 eV at −2. HSE06 wasn't run in that cell, and its energies at those charges are given the same changes. A still larger cell might move a level by up to as much again, either way. Any other charge takes the change of the nearest one that was repeated without a trapped carrier. Where its own hole is spread and not trapped, that state takes the change of the one without it.", "As the Fermi level rises through the gap, the defect's charge goes from +4 to +3, then +1, then 0, then −1, then −2. (+4/+3) lies 0.41 eV above the valence-band top and 2.01 eV below the conduction-band bottom. (+3/+1) lies 0.47 eV above the valence-band top and 1.95 eV below the conduction-band bottom. It takes more than one electron at once, but there the charge +2 lies 0.03 eV higher, so near that a negative U isn't shown. (+1/0) lies 0.99 eV above the valence-band top and 1.43 eV below the conduction-band bottom. (0/−1) lies 1.76 eV above the valence-band top and 0.66 eV below the conduction-band bottom. (−1/−2) lies 2.31 eV above the valence-band top and 0.11 eV below the conduction-band bottom.", "Counting from the valence-band top, the study from r²SCAN's energies, in the same gap, has (+4/+2) at 0.30 eV; (+2/+1) at 0.40 eV; (+1/0) at 0.93 eV; (0/−1) unsettled at 1.68 eV; (−1/−2) at 2.33 eV. That study's energy at a charge of −1 isn't plain r²SCAN's, whose self-interaction tends to spread a carrier. The trapped hole's energy is taken from its orbital, as calculated in the same structure without that carrier.", "At a charge of −2, it has 4 Zn at 2.45 Å, where Se had 4 Zn at 2.45 Å. At a charge of −1, with one unpaired electron and 40% of the atoms' spin on one Sn, it has 4 Zn at 2.47 to 2.57 Å, where Se had 4 Zn at 2.45 Å. At a charge of 0, with two unpaired electrons and 42% of the atoms' spin on one Sn, it has 4 Zn at 2.53 to 2.70 Å, where Se had 4 Zn at 2.45 Å. At a charge of +1, with one unpaired electron and 44% of the atoms' spin on one Sn, it has 3 Zn at 2.56 to 2.76 Å, where Se had 4 Zn at 2.45 Å (of which 1 Zn is now 3.27 Å away), and lies 0.3 Å off the site. At a charge of +3, with one unpaired electron and 46% of the atoms' spin on one Sn, it has 3 Se at 2.80 to 3.39 Å and 3 Zn at 2.83 to 3.06 Å, where Se had 4 Zn at 2.45 Å (of which 1 Zn is now 4.25 Å away), and lies 1.3 Å off the site, and one Zn atom has moved 0.8 Å away from the defect's site.", "The defect's own relaxation in HSE06 gained 0.01 eV at +4, 0.03 eV at +3, 0.05 eV at +2, 0.03 eV at +1, 0.01 eV at 0, 0.01 eV at −1 and 0.00 eV at −2. With self-interaction taken out, the study in r²SCAN traps a hole 2.33 eV from the valence-band top, at a charge of −1. Methods can differ by half an eV or more on such a carrier, even on one structure.", "At a charge of +1 the defect can capture an electron from the conduction-band bottom, which frees 1.43 eV. The atoms then move, by 4.6 amu^½ Å in mass-weighted distance, and give 0.68 eV to phonons, so the emission peaks at 0.75 eV. Of that relaxation, 0.09 eV is the correction for the cell's size, mostly for the ions' polarisation beyond it. The motion and its forces are only those within the cell. By the forces that set off that motion, the phonons' mean energy is 16 meV, and so the Huang–Rhys factor is 43. That makes the band 0.24 eV wide at half its height in the cold, and 0.45 eV at 300 K. The two states' parabolas cross 0.20 eV up, which is the classical barrier to capture without light. Any error in HSE06's gap passes into these energies. Stiff modes rule the phonons' mean energy, so the Huang–Rhys factor is a lower bound. This hybrid's light, as it's calculated here, wasn't checked against measurement.", "That near the conduction-band bottom, and at so high a charge, (−1/−2) may not lie in the gap at all, given the error of the correction for the cell's size.", "HSE06 often makes so wide a gap too narrow, by a few tenths of an eV or, in the widest, by over 2 eV, so levels may lie further from one edge or both than is given, and one just inside the true gap may be missed."], "on DD-RSH-CAM": ["Our DFT code then relaxed the perfect cell and eleven of the defect's structures in DD-RSH-CAM, on the same lattice. The perfect cell's atoms hardly moved. The valence-band top is the perfect cell's highest level, moved by DD-RSH-CAM's step from its k-point to the true top, and the gap of 3.1 eV is DD-RSH-CAM's by our DFT code. DD-RSH-CAM's share of exact exchange falls from 100% at short range to 16% at long range, which is the inverse of the crystal's electronic permittivity, and is half way between at 0.4 Å.", "At each structure's end our DFT code searched for a lower electronic state, with the net spin free. The atoms were held in that search, so it can miss a state that is lower only once they have moved. For the states that count it found none more than 0.03 eV lower.", "With r²SCAN, VASP also relaxed the states that are stable or nearly so in a larger supercell, of 128 atoms whose images lie 16.0 Å apart, and corrected them likewise. That changed their energies by −0.01 eV at +4, +0.02 eV at +3, +0.17 eV at +2, +0.15 eV at +1, +0.07 eV at 0, +0.05 eV at −1 and −0.17 eV at −2. DD-RSH-CAM wasn't run in that cell, and its energies at those charges are given the same changes. A still larger cell might move a level by up to as much again, either way. Any other charge takes the change of the nearest one that was repeated without a trapped carrier. Where its own hole is spread and not trapped, that state takes the change of the one without it.", "As the Fermi level rises through the gap, the defect's charge goes from +4 to +3, then +1, then 0, then −1, then −2. (+4/+3) lies 0.70 eV above the valence-band top and 2.39 eV below the conduction-band bottom. (+3/+1) lies 0.81 eV above the valence-band top and 2.27 eV below the conduction-band bottom.", "Counting from the valence-band top, the study from r²SCAN's energies, in HSE06's gap of 2.4 eV, has (+4/+2) at 0.30 eV; (+2/+1) at 0.40 eV; (+1/0) at 0.93 eV; (0/−1) unsettled at 1.68 eV; (−1/−2) at 2.33 eV. That study's energy at a charge of −1 isn't plain r²SCAN's, whose self-interaction tends to spread a carrier. The trapped hole's energy is taken from its orbital, as calculated in the same structure without that carrier.", "At a charge of −2, it has 4 Zn at 2.46 Å, where Se had 4 Zn at 2.45 Å. At a charge of −1, with one unpaired electron and 42% of the atoms' spin on one Sn, it has 4 Zn at 2.49 to 2.58 Å, where Se had 4 Zn at 2.45 Å. At a charge of 0, with two unpaired electrons and 44% of the atoms' spin on one Sn, it has 4 Zn at 2.56 to 2.72 Å, where Se had 4 Zn at 2.45 Å. At a charge of +1, with three unpaired electrons and 47% of the atoms' spin on one Sn, it has 4 Zn at 2.77 Å, where Se had 4 Zn at 2.45 Å. At a charge of +3, with one unpaired electron and 47% of the atoms' spin on one Sn, it has 3 Se at 2.78 to 3.40 Å and 3 Zn at 2.85 to 3.07 Å, where Se had 4 Zn at 2.45 Å (of which 1 Zn is now 4.22 Å away), and lies 1.3 Å off the site, and one Zn atom has moved 0.9 Å away from the defect's site.", "The defect's own relaxation in DD-RSH-CAM gained 0.02 eV at +4, 0.07 eV at +3, 0.06 eV at +2, 0.03 eV at +1, 0.02 eV at 0, 0.01 eV at −1 and 0.01 eV at −2. With self-interaction taken out, the study in r²SCAN traps a hole 2.33 eV from the valence-band top, at a charge of −1. Methods can differ by half an eV or more on such a carrier, even on one structure.", "Of that relaxation, 0.10 eV is the correction for the cell's size, mostly for the ions' polarisation beyond it. The motion and its forces are only those within the cell. By the forces that set off that motion, the phonons' mean energy is 20 meV, and so the Huang–Rhys factor is 27. That makes the band 0.25 eV wide at half its height in the cold, and 0.41 eV at 300 K. The two states' parabolas cross 0.65 eV up, which is the classical barrier to capture without light. Any error in DD-RSH-CAM's gap passes into these energies. Stiff modes rule the phonons' mean energy, so the Huang–Rhys factor is a lower bound. This hybrid's light, as it's calculated here, wasn't checked against measurement."]}, "run_times": ["HSE06 single point, with a search for lower states, in our DFT code, 2 runs (54 atoms): 165 to 194 s each on 8 vCPUs (AMD EPYC).", "HSE06 relaxation, with a search for lower states, in our DFT code, 14 runs (54 atoms): 67 to 2,159 s each on 8 vCPUs (AMD EPYC, Intel Xeon).", "HSE06 band edges of the host in our DFT code (2 atoms): 4 s on 16 vCPUs (AMD EPYC).", "DD-RSH-CAM single point, with a search for lower states, in our DFT code, 2 runs (54 atoms): 207 to 333 s each on 8 vCPUs (AMD EPYC).", "DD-RSH-CAM relaxation, with a search for lower states, in our DFT code, 13 runs (54 atoms): 143 to 6,637 s each on 8 vCPUs (AMD EPYC, Intel Xeon).", "DD-RSH-CAM band edges of the host in our DFT code (2 atoms): 8 s on 16 vCPUs (AMD EPYC).", "HSE06 single point of a reference in our DFT code, 2 runs (2 to 3 atoms): 12 to 17 s each on 8 vCPUs (AMD EPYC).", "r²SCAN single point, with a search for lower states, in our DFT code, 7 runs (54 atoms): 35 to 128 s each on 8 vCPUs (AMD EPYC).", "r²SCAN single point of a reference in our DFT code, 2 runs (2 to 3 atoms): 3 to 4 s each on 8 vCPUs (AMD EPYC).", "G₀W₀ of the host in our DFT code (2 atoms): 6 s on 16 vCPUs (AMD EPYC).", "G₀W₀ of a doped supercell in our DFT code, 2 runs (54 atoms): 176 to 339 s each on 16 vCPUs (Intel Xeon)."]}